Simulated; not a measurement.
{"material": "amorphous SiO₂/largely crystalline HfO₂ with an oxide layer of 75% Ce and 25% Lu", "family": "dipole layers between amorphous silica and largely crystalline hafnia", "design": {"dopant": "Lu", "codopant": "Ce", "share": 75}, "added_cations_1e14_per_cm2": {"Ce": 5.44, "Lu": 1.81}, "method": "Learned potentials made this structure. NEP89 quenched the two films, and PET-MAD relaxed them, and then, with every mass set to 25 u, melted the middle of the stack at 5000 K, held it at 3200 K for 4.5 ps, cooled it to 1400 K in 9 ps and then to 100 K, and relaxed it. r²SCAN at 500 eV (PAW, Γ point, dipole correction) then relaxed it for up to 12 steps, towards 0.12 eV/Å. Atoms tagged 0 stayed where the potentials put them, and those tagged 2 moved as one body. The undoped stacks' and crystalline oxides' values were calculated beforehand in the DFT code, with the same PAW files. A threshold shift is the vacuum step of a blank, which is the same stack with a layer of HfO₂, less this stack's.", "check_against_measurements": "This method missed its check: for six elements, differences between mean shifts were 0.32 V off, where 0.25 was allowed and predicting no change gives 0.44. That supports a large change's direction, and not its size. The other quantities are unchecked. No measured shift was compared for Ce. No measured shift was compared for Lu.", "limits": "There is no silicon channel, gate metal or fixed charge, and the layer was put at the interface by hand. The potentials have no explicit long-range electrostatics. PET-MAD's energies favour large dipoles more than r²SCAN's do, so it probably exaggerates differences between layers. The slab's free faces can set its gap. The melt's height is fixed by an assumed volume for each oxide, which the added thickness mostly repeats.", "note": "This is one small glass. Its step scatters from glass to glass by 0.6 to 1.2 V, depending on the layer, so only the mean of many is a prediction. A state's shares are as the DFT code divides it among the atoms, and another division would give other shares.", "zero_of_the_shifts": "The blank only adds HfO₂ to HfO₂, which should shift nothing, yet its vacuum step lies 0.26 ± 0.05 V from that of the stack with no layer, for an unknown cause. So the zero of these shifts is unsure by about that much, and those from the blank were mostly more negative than the measured ones.", "threshold_shift_of_all_cells_V": {"mean": -0.427, "standard_error": 0.062, "cells": 127, "mean_from_the_stack_with_no_layer": -0.159}, "r2SCAN": {"vacuum_step_hafnia_less_silica_eV": -1.917, "slab_gap_eV": 1.542, "highest_filled_state_shares": {"O": 0.95, "Si": 0.03, "Hf": 0.01, "Ce": 0.0, "Lu": 0.01}, "lowest_empty_state_shares": {"O": 0.03, "Si": 0.0, "Hf": 0.0, "Ce": 0.96, "Lu": 0.0}, "threshold_shift_V": 1.15, "largest_force_left_eV_per_angstrom": 0.143, "dopants": {"Ce": {"effective_coordination_number": 5.06, "oxygen_bond_angstrom": 2.22, "share_of_its_oxygens_on_Si": 0.32, "share_of_its_oxygens_on_Hf": 0.64}, "Lu": {"effective_coordination_number": 4.6, "oxygen_bond_angstrom": 2.186, "share_of_its_oxygens_on_Si": 0.6, "share_of_its_oxygens_on_Hf": 0.4}}, "Si_O_Si_bridges": 42, "oxygens_on_one_Si": 13, "O_O_bonds": 0}, "structure_from_the_learned_potentials": {"cell_angstrom": [10.5, 10.5, 30.0], "elements": "O Si Si O O Si Si O O Si O O O O O O Si Si O O O O O Si O O O O O Si O O Si Si Si O O O O O Si O Si O O Si O Si O O O O O O Si Si Si O Si O Si O O O O O Si Si Si O O O O O Hf O O O O O Hf O Hf O Hf O O O O Hf O O O O O Hf O Hf Hf O Hf O O Hf Hf O O O O Hf O O Hf O O Hf Hf O Hf Hf O Hf Hf O O O Hf O O O O Hf O Hf O O Hf Hf O O O O O O Ce O Lu Ce O O O O O O O Ce O O Ce Lu O Ce O O O Ce O", "tags": "10001001011011011111001100001111101001110010110010011001110010110010011122221221212122121122222112222121121211221221121211111121211221122211111111111111111111111111111", "positions_angstrom": [[1.746, 2.1, 11.132], [0.858, 0.258, 6.863], [0.683, 7.931, 6.515], [0.767, 7.976, 8.145], [9.744, 3.002, 13.378], [5.648, 7.048, 6.769], [1.409, 3.101, 6.928], [1.378, 4.001, 12.627], [6.904, 7.275, 5.717], [5.375, 1.778, 11.014], [1.067, 1.347, 13.603], [8.52, 2.298, 8.39], [8.07, 10.059, 11.718], [9.971, 1.365, 11.547], [2.857, 6.079, 8.235], [3.52, 8.532, 12.573], [0.214, 6.254, 15.799], [0.562, 2.444, 12.353], [10.49, 9.58, 12.714], [1.873, 8.84, 10.489], [10.346, 3.455, 6.67], [1.143, 9.414, 5.981], [5.156, 2.741, 12.287], [9.65, 10.288, 11.469], [4.306, 6.373, 6.113], [8.108, 4.556, 7.169], [7.948, 8.412, 7.802], [8.141, 2.042, 5.917], [8.039, 3.114, 18.801], [7.961, 2.857, 9.795], [6.459, 5.437, 13.791], [0.699, 5.544, 9.903], [1.882, 5.427, 13.242], [8.178, 8.204, 6.181], [6.572, 9.536, 11.405], [1.36, 10.481, 8.386], [1.685, 6.778, 5.987], [4.096, 1.922, 9.958], [6.409, 9.329, 9.803], [1.493, 6.816, 12.449], [8.206, 0.493, 6.471], [6.148, 6.028, 7.918], [1.048, 3.8, 17.347], [6.993, 0.261, 7.566], [7.874, 9.051, 16.589], [2.497, 7.79, 11.58], [1.627, 2.932, 8.515], [8.802, 3.104, 6.994], [10.024, 9.582, 10.042], [5.395, 8.51, 7.499], [6.852, 3.969, 9.42], [8.571, 5.934, 9.323], [3.181, 6.691, 10.614], [9.749, 0.4, 6.985], [2.838, 5.842, 6.641], [2.601, 2.717, 9.907], [9.631, 5.301, 10.419], [9.328, 5.788, 11.904], [6.639, 9.308, 8.234], [1.596, 1.596, 6.295], [0.683, 10.252, 14.013], [2.412, 4.269, 6.355], [3.516, 5.5, 13.524], [9.22, 3.666, 10.47], [9.667, 7.594, 5.992], [8.064, 9.692, 5.476], [2.35, 5.634, 9.713], [0.899, 9.18, 9.236], [7.376, 5.182, 8.486], [6.276, 8.275, 12.312], [1.136, 5.591, 14.674], [3.028, 4.245, 10.16], [4.508, 6.6, 22.713], [4.178, 8.35, 24.524], [3.029, 10.1, 24.098], [6.987, 4.85, 24.477], [0.372, 3.106, 18.679], [9.431, 8.353, 24.521], [7.03, 10.104, 22.518], [9.024, 1.392, 17.125], [0.366, 1.35, 22.991], [2.572, 3.799, 17.88], [5.622, 4.85, 22.999], [5.829, 8.55, 20.845], [3.032, 3.1, 24.095], [1.735, 4.856, 24.474], [5.925, 4.385, 16.395], [7.035, 6.594, 22.516], [9.264, 7.425, 18.039], [7.643, 9.89, 20.432], [4.506, 3.1, 22.705], [4.504, 10.103, 22.713], [9.757, 6.604, 22.708], [1.733, 1.35, 24.464], [9.43, 4.856, 24.524], [4.59, 10.058, 19.827], [3.043, 8.762, 20.322], [8.286, 6.601, 24.101], [5.62, 1.353, 23.002], [9.428, 1.346, 24.519], [8.284, 3.102, 24.106], [8.191, 3.286, 15.417], [1.78, 3.104, 22.511], [7.02, 2.76, 17.038], [5.955, 9.753, 16.647], [7.036, 3.101, 22.52], [3.953, 6.796, 19.084], [9.756, 3.104, 22.716], [2.988, 0.862, 19.926], [9.469, 1.685, 19.103], [9.75, 10.101, 22.703], [6.989, 8.35, 24.47], [9.955, 6.741, 19.86], [1.78, 10.098, 22.51], [1.784, 6.6, 22.511], [6.691, 2.906, 20.332], [6.902, 6.563, 20.39], [4.175, 1.355, 24.523], [9.792, 9.25, 17.231], [3.032, 6.6, 24.099], [0.726, 5.183, 20.815], [9.785, 2.041, 15.248], [2.476, 6.583, 20.501], [4.27, 9.55, 17.836], [0.483, 1.32, 20.709], [8.185, 1.398, 20.632], [0.371, 4.855, 22.997], [6.451, 6.356, 18.432], [1.737, 8.352, 24.468], [3.94, 2.164, 14.663], [0.529, 8.244, 20.91], [8.284, 10.1, 24.1], [6.986, 1.355, 24.478], [1.404, 9.993, 20.175], [4.985, 9.706, 14.758], [4.177, 4.846, 24.518], [0.37, 8.354, 22.993], [5.618, 8.352, 22.999], [8.498, 5.457, 20.18], [1.359, 6.841, 18.902], [5.939, 4.784, 20.873], [5.54, 3.012, 18.659], [9.182, 6.176, 15.21], [2.081, 9.702, 14.545], [2.699, 7.936, 17.452], [6.949, 1.817, 10.519], [8.575, 4.868, 13.587], [4.493, 4.974, 18.106], [6.203, 1.161, 16.328], [8.387, 8.02, 20.534], [0.574, 7.791, 16.208], [10.115, 10.435, 15.251], [5.398, 0.238, 11.687], [5.608, 1.21, 20.865], [0.324, 5.221, 17.071], [3.735, 0.335, 13.617], [0.814, 2.862, 16.072], [9.34, 10.104, 19.133], [2.127, 3.043, 20.203], [5.062, 7.451, 13.731], [3.415, 6.259, 16.593], [7.446, 6.696, 16.618], [3.318, 4.702, 20.379], [1.159, 9.659, 18.19], [5.81, 7.65, 15.844], [4.967, 3.903, 14.142], [6.482, 10.121, 18.834]]}, "structure_after_r2SCAN": {"cell_angstrom": [10.5, 10.5, 30.0], "elements": "O Si Si O O Si Si O O Si O O O O O O Si Si O O O O O Si O O O O O Si O O Si Si Si O O O O O Si O Si O O Si O Si O O O O O O Si Si Si O Si O Si O O O O O Si Si Si O O O O O Hf O O O O O Hf O Hf O Hf O O O O Hf O O O O O Hf O Hf Hf O Hf O O Hf Hf O O O O Hf O O Hf O O Hf Hf O Hf Hf O Hf Hf O O O Hf O O O O Hf O Hf O O Hf Hf O O O O O O Ce O Lu Ce O O O O O O O Ce O O Ce Lu O Ce O O O Ce O", "tags": "10001001011011011111001100001111101001110010110010011001110010110010011122221221212122121122222112222121121211221221121211111121211221122211111111111111111111111111111", "positions_angstrom": [[1.681, 2.105, 11.142], [0.858, 0.258, 6.863], [0.683, 7.931, 6.515], [0.767, 7.976, 8.145], [9.409, 3.013, 13.176], [5.648, 7.048, 6.769], [1.409, 3.101, 6.928], [1.051, 4.058, 12.482], [6.904, 7.275, 5.717], [5.409, 1.838, 10.935], [0.799, 1.417, 13.507], [8.52, 2.298, 8.39], [8.007, 10.045, 11.709], [9.847, 1.366, 11.35], [2.857, 6.079, 8.235], [3.252, 8.536, 12.583], [-0.28, 6.437, 15.539], [0.325, 2.484, 12.225], [10.451, 9.614, 12.586], [1.883, 8.917, 10.466], [10.346, 3.455, 6.67], [1.143, 9.414, 5.981], [5.4, 2.984, 12.058], [9.564, 10.277, 11.357], [4.306, 6.373, 6.113], [8.108, 4.556, 7.169], [7.948, 8.412, 7.802], [8.141, 2.042, 5.917], [7.503, 3.249, 18.405], [7.97, 2.85, 9.781], [6.09, 5.622, 13.578], [0.664, 5.546, 9.863], [1.482, 5.499, 13.106], [8.178, 8.204, 6.181], [6.488, 9.596, 11.393], [1.36, 10.481, 8.386], [1.685, 6.778, 5.987], [4.045, 1.927, 9.986], [6.351, 9.353, 9.796], [1.18, 6.886, 12.28], [8.206, 0.493, 6.471], [6.148, 6.028, 7.918], [0.512, 4.019, 17.095], [6.993, 0.261, 7.566], [7.4, 9.267, 16.264], [2.312, 7.78, 11.532], [1.627, 2.932, 8.515], [8.802, 3.104, 6.994], [9.973, 9.527, 9.975], [5.395, 8.51, 7.499], [6.852, 3.969, 9.42], [8.559, 5.957, 9.292], [3.085, 6.689, 10.637], [9.749, 0.4, 6.985], [2.838, 5.842, 6.641], [2.551, 2.716, 9.915], [9.602, 5.328, 10.387], [9.207, 5.829, 11.846], [6.639, 9.308, 8.234], [1.596, 1.596, 6.295], [0.432, 10.335, 13.946], [2.412, 4.269, 6.355], [3.105, 5.585, 13.412], [9.225, 3.687, 10.449], [9.667, 7.594, 5.992], [8.064, 9.692, 5.476], [2.312, 5.624, 9.692], [0.899, 9.18, 9.236], [7.376, 5.182, 8.486], [6.106, 8.37, 12.309], [0.668, 5.695, 14.485], [2.983, 4.246, 10.188], [3.92, 6.848, 22.372], [3.59, 8.597, 24.183], [2.442, 10.347, 23.757], [6.399, 5.098, 24.137], [-0.155, 3.324, 18.422], [8.844, 8.6, 24.18], [6.442, 10.351, 22.178], [8.783, 1.277, 16.927], [-0.222, 1.598, 22.651], [2.041, 4.047, 17.6], [5.035, 5.097, 22.659], [5.274, 8.79, 20.51], [2.445, 3.347, 23.755], [1.147, 5.103, 24.133], [5.255, 4.515, 15.979], [6.448, 6.842, 22.176], [8.725, 7.697, 17.764], [7.132, 10.093, 20.161], [3.918, 3.348, 22.364], [3.916, 10.35, 22.373], [9.169, 6.851, 22.367], [1.146, 1.598, 24.123], [8.843, 5.103, 24.184], [4.043, 10.307, 19.505], [2.488, 9.039, 20.023], [7.698, 6.848, 23.76], [5.033, 1.6, 22.662], [8.841, 1.593, 24.179], [7.696, 3.349, 23.765], [7.779, 3.394, 15.248], [1.192, 3.352, 22.171], [6.353, 3.043, 16.735], [5.488, 9.965, 16.405], [6.448, 3.348, 22.179], [3.448, 7.117, 18.747], [9.168, 3.352, 22.375], [2.416, 1.107, 19.599], [8.961, 1.893, 18.861], [9.162, 10.348, 22.362], [6.402, 8.597, 24.129], [9.416, 6.945, 19.566], [1.192, 10.345, 22.17], [1.197, 6.847, 22.171], [6.147, 3.154, 19.989], [6.339, 6.774, 20.061], [3.587, 1.602, 24.183], [9.287, 9.628, 16.971], [2.445, 6.847, 23.758], [0.156, 5.438, 20.48], [9.346, 2.133, 15.036], [1.935, 6.902, 20.15], [3.756, 9.854, 17.532], [-0.054, 1.584, 20.422], [7.615, 1.629, 20.336], [-0.217, 5.102, 22.656], [5.956, 6.43, 18.104], [1.149, 8.6, 24.127], [3.583, 2.208, 14.076], [-0.003, 8.465, 20.581], [7.696, 10.347, 23.759], [6.399, 1.602, 24.138], [0.824, 10.239, 19.864], [4.663, 9.849, 14.507], [3.589, 5.093, 24.178], [-0.218, 8.601, 22.652], [5.031, 8.599, 22.659], [7.933, 5.66, 19.83], [0.825, 7.124, 18.567], [5.37, 5.024, 20.552], [4.972, 3.311, 18.348], [8.706, 6.309, 14.925], [1.786, 9.808, 14.609], [2.133, 8.294, 17.026], [6.959, 1.747, 10.4], [8.177, 4.906, 13.377], [3.913, 5.32, 17.732], [5.75, 1.366, 16.047], [7.837, 8.213, 20.241], [0.022, 7.988, 15.902], [9.709, 10.53, 15.001], [5.355, 0.336, 11.677], [5.018, 1.491, 20.517], [-0.247, 5.43, 16.842], [3.356, 0.332, 13.288], [0.322, 3.06, 15.828], [8.937, 10.298, 19.005], [1.646, 3.288, 19.904], [4.815, 7.531, 13.654], [2.807, 6.564, 16.241], [7.099, 6.98, 16.414], [2.758, 5.0, 20.03], [0.682, 9.913, 17.848], [5.314, 7.803, 15.778], [4.604, 4.03, 13.767], [6.013, 10.325, 18.54]]}, "run_times": ["melt and quench of 2 cells with the learned potential PET-MAD, 64 runs (167 atoms): 2,022 to 11,481 s each on 4 vCPUs (AMD EPYC, Intel Xeon).", "r²SCAN relaxation, 128 runs (167 atoms): 419 to 11,751 s each on 16 vCPUs (AMD EPYC, Intel Xeon).", "HSE06 single point, 4 runs (167 atoms): 603 to 1,278 s each on 16 vCPUs (AMD EPYC, Intel Xeon)."]}